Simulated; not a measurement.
{"formula": "K2Na4Be2O5", "space_group": "P4_2/mnm", "property": "Seebeck coefficient against doping and temperature", "of": {"carriers": "holes"}, "method": {"name": "Boltzmann equation at a constant relaxation time, on HSE06's bands with spin–orbit coupling, as our own script fitted them to its levels and r²SCAN's", "program": "The DFT code and BoltzTraP2 26.3.1", "known_error": "In our only tests with gaps over 1 eV in r²SCAN, on three oxides and TiCoSb, whose gaps reach 2.2 eV, it fell short of all 14 measured coefficients, typically by a third. Our checks add no k-points between the lines that a note describes, so a value can occasionally be off by several times what they show, above all where many bands cross near an edge, as in a supercell."}, "notes": ["Each mass is that of one parabolic band with as many holes and the same conductivity or Seebeck coefficient.", "The values without an axis are for grains of all orientations side by side.", "While one sign of carrier conducts, the coefficient depends on how the relaxation time changes with energy, and not on its length. The second set of values has scattering in proportion to the density of states, which in doped crystals missed measurements by more, nearly always falling short, and sometimes had the wrong sign.", "Doping only moves the Fermi level in the static crystal's bands, which is crude at 10²¹ per cm³. Phonon drag and polarons are left out, and whether the crystal can be so doped or so heated isn't calculated.", "The remaining notes are on the crystal's structure and ground state.", "The gap in r²SCAN is typically 20 to 30% too narrow, by our tests."], "caution": "Some of these results are doubtful; see the notes after them.", "structure": {"cell": {"a": 5.923, "c": 9.948}, "sites": [["K", "4f", 0.32, 0.32, 0], ["Na", "4d", 0, 0.5, 0.25], ["Na", "4e", 0, 0, 0.2256], ["Be", "4g", 0.1873, 0.8127, 0], ["O", "2a", 0, 0, 0], ["O", "8j", 0.2257, 0.2257, 0.3619]], "relaxed_in": "r²SCAN", "starting_structure": "a calculated one from the Materials Project"}, "values": {"net_doping_per_cm3": [1e+18, 1e+19, 1e+20, 1e+21], "seebeck_coefficient_microvolt_per_K": {"300 K": [808, 609, 410, 207], "600 K": [820, 622, 423, 219], "900 K": [829, 630, 432, 228]}, "seebeck_coefficient_with_scattering_by_density_of_states_microvolt_per_K": {"300 K": [836, 638, 439, 235], "600 K": [837, 638, 439, 234], "900 K": [838, 640, 441, 237]}, "seebeck_coefficient_by_axis_microvolt_per_K": {"a": {"300 K": [810, 611, 412, 208], "600 K": [820, 622, 423, 218], "900 K": [826, 627, 428, 225]}, "c": {"300 K": [784, 586, 387, 187], "600 K": [826, 628, 429, 229], "900 K": [863, 664, 466, 268]}}, "conductivity_over_relaxation_time_1e18_per_ohm_m_s": {"300 K": [0.0034, 0.034, 0.34, 3.4], "600 K": [0.0028, 0.028, 0.28, 2.7], "900 K": [0.0022, 0.022, 0.22, 2.1]}, "conductivity_over_relaxation_time_by_axis_1e18_per_ohm_m_s": {"a": {"300 K": [0.0047, 0.047, 0.47, 4.6], "600 K": [0.0038, 0.038, 0.38, 3.7], "900 K": [0.003, 0.03, 0.3, 2.9]}, "c": {"300 K": [0.00088, 0.0088, 0.087, 0.8], "600 K": [0.00065, 0.0065, 0.065, 0.62], "900 K": [0.00057, 0.0057, 0.056, 0.55]}}, "fermi_level_below_the_valence_band_top_eV": {"300 K": [-0.2, -0.14, -0.08, -0.02], "600 K": [-0.43, -0.31, -0.19, -0.06], "900 K": [-0.66, -0.49, -0.31, -0.12]}, "conductivity_mass_in_electron_masses": {"300 K": [8.2, 8.2, 8.2, 8.4], "600 K": [10, 10, 10, 11], "900 K": [13, 13, 13, 14]}, "seebeck_mass_in_electron_masses": {"300 K": [11, 11, 11, 10], "600 K": [6.3, 6.3, 6.2, 5.7], "900 K": [4.5, 4.5, 4.4, 4.1]}, "highest_power_factor_over_relaxation_time_1e10_W_per_m_K2_s": {"300 K": 14, "600 K": 13, "900 K": 11}, "doping_at_that_power_factor_per_cm3": {"300 K": 1e+21, "600 K": 1e+21, "900 K": 1e+21}, "seebeck_coefficient_at_that_power_factor_microvolt_per_K": {"300 K": 207, "600 K": 219, "900 K": 228}, "gap_of_these_bands_eV": 4.14}, "ground_state": {"method": "r²SCAN", "program": "dft", "energy_above_hull_meV_per_atom": 0, "magnetic_order": "none"}, "notes_on_the_results": {"notes": ["The holes are so heavy that they may hop rather than move in bands, which the calculation assumes.", "The bands are r²SCAN's, corrected by a fit to HSE06's own levels at 36 k-points. Near the edges the fit misses a point that is left out of it by about 2 meV, on average.", "The bands have a gap of 4.14 eV, against a gap of 3.17 eV in r²SCAN with spin–orbit coupling.", "Within 0.3 eV of their top, the valence bands have maxima at R (one valley), at R (2 valleys, 0.01 eV lower) and at M (one valley, shared by 2 bands, 0.25 eV lower). Valleys with a barrier of under 15 meV between them count as one. Where two bands cross, the interpolation can make the crossing look like a valley.", "The sums count the calculated bands' states within 1.2 eV of the band edges, with BoltzTraP2's limit on the Fermi function's argument (fd._FD_XMAX) set to 60. For the second set, our script finds the mean squared velocity at each energy in bins of 0.005 meV, on up to eight randomly shifted k-meshes.", "BoltzTraP2 interpolated the bands from 423 k-points that symmetry leaves distinct, and misses further points near the edges by about 1 meV. The crystal's lattice planes lie up to 9.9 Å apart, so each k-point near a band edge was put on a line of 16 across the zone, at right angles to those planes. As a check, the sums were repeated with lines of half as many, and with a Fourier series that is smoother from one line to the next, each time with other random shifts. That changes the given tables of Seebeck coefficients and conductivities by 1% or less, with a coefficient's size taken as at least 86 μV/K and at most 500.", "The highest power factor is sought among the dopings of 10¹⁷ to 10²¹ per cm³ that give the coefficient the carriers' own sign, and leave the Fermi level within 0.5 eV of the gap. At 300, 600 and 900 K it is still rising at one of those limits."]}, "run_times": {"this_property": ["r²SCAN+SOC single point with band energies, 5 runs (26 atoms, 36 k-points): from 7 s (bands at 6 k-points) to 44 s (bands at 86 k-points) on 16 vCPUs, summing to 2.2 min.", "Gaussian-process model of a hybrid's correction to the bands, 3 runs: 1 to 2 s each on 4 vCPUs (AMD EPYC), summing to 4 s.", "HSE06+SOC single point with band energies, 4 runs (26 atoms, 18 k-points, light settings): from 99 s to 2.4 min (both of those: bands at 9 k-points) on 32 vCPUs (Intel Xeon), summing to 7.7 min.", "r²SCAN+SOC single point with band energies, 4 runs (26 atoms, 36 k-points): from 66 s to 2.0 min (both of those: bands at 82 k-points) on 16 vCPUs (Intel Xeon), summing to 6.1 min.", "BoltzTraP2, band interpolation and Boltzmann transport, 3 runs (26 atoms, 18 bands): from 16 s (231 irreducible k-points) to 37 s (423 irreducible k-points) on 4 vCPUs (AMD EPYC), summing to 71 s.", "BoltzTraP2, band interpolation and search for valleys (26 atoms, 18 bands, 102 irreducible k-points): 3 s on 4 vCPUs (AMD EPYC).", "Together these used 6.4 vCPU-hours."]}}